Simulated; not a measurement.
{"formula": "LiAuF2", "space_group": "R-3m", "property": "refractive index and optical absorption", "method": {"name": "r²SCAN by independent particles, moved to HSE06's gap, without excitons, local fields, phonons or spin–orbit coupling", "program": "dft", "known_error": "In our tests on 54 crystals with direct gaps over 1.2 eV, it missed the refractive index measured below the gap by 3% on average, while Abbe numbers were about a quarter too high, and absorption near the edge was often only half the measured."}, "notes": ["If p, d or f levels of Au form a band edge, spin–orbit coupling mixes them, which can shrink the spread between polarisations.", "The onsets share the error of HSE06's gap. In our tests on 150 semiconductors to which it gave 1 to 4 eV, HSE06 missed the measured gap by 0.3 eV on average, and was up to about 1 eV too narrow in ionic ones.", "Coordinates of k are in the reciprocal axes of the conventional cell.", "The remaining notes are on the crystal's structure and ground state.", "In our tests on compounds of Rh, Ir, Pd, Pt or Au with oxygen or a halogen, the gap in r²SCAN was typically 30 to 50% narrower than HSE06's, which may itself be too wide."], "caution": "Some of these results are doubtful; see the notes after them.", "structure": {"cell": {"a": 2.977, "c": 18.645}, "sites": [["Li", "3a", 0, 0, 0], ["Au", "3b", 0, 0, 0.5], ["F", "6c", 0, 0, 0.3892]], "relaxed_in": "r²SCAN", "starting_structure": "a calculated one, made by putting other elements into a structure from the Materials Project or the Crystallography Open Database and relaxing it with the learned potential PET-OMat"}, "values": {"refractive_index_at_long_wavelengths": 2.27, "electronic_permittivity": 5.13, "refractive_index_at_589_nm": 2.46, "refractive_index_at_589_nm_by_polarisation": {"across c": 2.67, "along c": 1.95}, "birefringence_at_long_wavelengths": 0.524, "birefringence_at_589_nm": 0.728, "abbe_number": null, "onset_of_direct_absorption_at_1_per_μm_eV": 3.54, "onset_above_band_gap_eV": 1.37, "onset_of_direct_absorption_at_10_per_μm_eV": 3.55, "direct_absorption_at_589_nm_per_μm": 0, "efficiency_of_an_ideal_solar_cell_0.5_μm_thick_by_direct_absorption_percent": 0.6}, "ground_state": {"method": "r²SCAN", "program": "dft", "energy_above_hull_meV_per_atom": 22, "magnetic_order": "none"}, "notes_on_the_results": {"notes": ["Every transition is moved up by 0.64 eV, which makes the least direct gap 3.54 eV, as in HSE06. The band gap in HSE06 is 2.17 eV, and without phonons nothing is absorbed between the two.", "The transition across r²SCAN's least direct gap, at a point near k = (0.45, 0, 1.19), is allowed: its Kane energy 2|p|²/m is 4.31 eV, as a mean over polarisations (6.5 across c and 0.02 along c).", "Some polarisation reaches 1 per μm at 3.54 eV, and at 3.83 eV all of them do, a spread of 0.29 eV. By axis, it is first reached at 3.54 eV across c and 3.83 eV along c.", "Up to 11 eV, the mean ε₂, smoothed by 0.1 eV, has peaks of 20 at 3.9 eV and 2.6 at 7.2 eV.", "The mean index rises by 0.1824 from 656 to 486 nm, for an Abbe number of 8.0, which doesn't count, since with phonons the crystal would absorb some of that light across its indirect gap.", "Sunlight (AM1.5G) offers 11.2 mA/cm² above the band gap of 2.17 eV, of which a film 500 nm thick on a mirror, with no reflection at its front, absorbs 0.4 by direct transitions. With only the radiative loss of a perfect absorber with that gap, a film's efficiency would be 0.6%. With so indirect a gap a real film also absorbs with a phonon's help, as silicon does, and could be far more efficient.", "Spin–orbit coupling, which is left out, narrows the least direct gap by 0.35 eV, and may move the onsets by as much. A solar cell's efficiency could be far from this one."]}, "run_times": {"this_property": ["HSE06 single point with band energies (4 atoms, 432 k-points, bands at 2 k-points): 6 s on 16 vCPUs (AMD EPYC).", "r²SCAN single point with independent-particle optics (4 atoms, 432 k-points, 30 bands, k·p interpolation between the k-points): 18 s on 4 vCPUs (Intel Xeon).", "r²SCAN single point with independent-particle optics (4 atoms, 432 k-points, 1 k-point for the optics, 7 empty bands): 5 s on 4 vCPUs (Intel Xeon).", "Together these used 3.1 vCPU-minutes."]}}